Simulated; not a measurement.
{"fragment": "Al(CH3)3", "formula": "AlC3H9", "covered_by": "Cl*, 6 in the cell, or 6.0 a nm²", "face": "Rh(111)", "about": "Part of a network of reactions for the thermal atomic layer deposition of Rh on itself. The slab was cut from the crystal at rev-vdW-DF2's lattice (a = 3.811 Å), and is 6.6 Å thick, with its lowest 50% of atoms held. In rev-vdW-DF2's tests of this slab with Cl, CO and an adatom, a finer k-mesh than the energies' moved an energy of adsorption by up to 0.01 eV (0.6%), a wider cell (where the site was the same) by 0.04 eV (2.1%), and more held layers by 0.06 eV (3.0%), where the percentages are of those energies' mean size. The clean slab has no moment in rev-vdW-DF2, but r²SCAN+rVV10 has a magnetic state that is 3 meV an atom lower, which isn't used.", "method": "Plane-wave PAW DFT in our DFT code. rev-vdW-DF2 made the structures and vibrations, from starts that learned potentials proposed, and r²SCAN+rVV10, optB88-vdW and RPBE are single points on those structures. optB88-vdW is close kin to rev-vdW-DF2, so their agreement shows little. RPBE has no dispersion, so it binds large fragments too weakly, to the slab and to each other. A star marks what is adsorbed. Energies are electronic, with no zero-point energy unless they say so. PET-MAD ran with D3 dispersion. The slab is Rh64, with its lowest 32 atoms held, in a cell of 1.01 nm² by 25 Å, with a dipole correction. Its k-mesh is 2×2 shifted for structures and 3×3 shifted for energies, which are extrapolated from a Gaussian smearing of 0.2 eV. Each energy had a search for lower electronic states. rev-vdW-DF2's also tested for a magnet, and the other methods have spin only where it found one. In a bond or a structure the slab's atoms are marked (s) and the layer's (l), and z is from the slab's highest atom under the layer alone. Atoms count as bonded within 1.22 times the sum of their covalent radii plus 0.1 Å, and hollows of different stacking aren't told apart. Wavenumbers are with the slab held still, so by the reduced mass the stretch of a bond to one of its atoms is too low, by up to about half where that atom is much the lighter. The layer is held still too, so the stretch of a heavy atom's bond to one of its light atoms can be several times too low. The layer's copies are spectators, and whatever the equation names is added to them. Every structure has that same count, which stay whole on the slab but are arranged anew, and its energy is taken against the layer alone, as its own search arranged it, which needn't be the lowest way. What is added can squeeze the spectators into the rest of a small cell, which can cost more than on a wide face at this coverage. Only a metal atom that is added, bare or in a complex, may bond to spectators, and not if one of its ligands is their like. Any other bond to one counts as another species, and so as another step. Whether such a layer would form, or last at a process's temperature, isn't tested here.", "the_layer_alone_in_rev-vdW-DF2": {"copies_by_their_bonds": {"Cl to 3 Rh": 4, "Cl to 2 Rh": 2}}, "known_errors": ["Against 9 binding energies of H, O and small molecules on Ru, Rh and Ir, derived from measurements, the mean absolute error was 0.33 eV (29% of the mean size) in rev-vdW-DF2, 0.49 (43%) in r²SCAN+rVV10, 0.33 (29%) in optB88-vdW and 0.29 (25%) in RPBE. In rev-vdW-DF2, all of them were too strong. RPBE's error is mostly that of NH₃ and two alkanes, which it binds too weakly or not at all. In rev-vdW-DF2, 7 differences between them of over 0.2 eV (0.61 on average) were 25% off, and 100% had the right sign. So rev-vdW-DF2 missed our pass mark (0.2 eV and 25%, with differences under 50% off and 85% right in sign). Trends between faces are barely tested. No measured case had a halogen, a precursor or a large ligand, or was on Mo or a compound.", "In all 26 whole reactions that were checked against tabulated enthalpies (of metal halides, carbonyls and RuO₄), all four methods put the way from the gaseous precursor to the film too far uphill, by a mean 1.6 to 1.9 eV a molecule (47% to 57% of the mean size). Their spread doesn't show this error, and how it's shared among the steps is unknown.", "That check is of clean faces. Among spectators only two values were checked, water's binding among O on Ru and CO's barrier to burning among O on Rh (with 0.44 of a layer, against the measured 0.5), and the mean absolute error was 0.18 eV (20% of the mean size) in rev-vdW-DF2, 0.33 (37%) in r²SCAN+rVV10, 0.18 (21%) in optB88-vdW and 0.27 (30%) in RPBE. These are too few for a pass.", "A lower arrangement may exist. A fragment that is no step's reactant has seldom had such a start.", "Of 161 random states and tops on covered faces, a search twice as long from another seed found one lower by over 0.1 eV for 29 (18%), by 1.12 eV at most, and only a higher one for 25. It found one for 1 of the 2 that had none.", "In 14 random cases with no spin in the narrower cells, VASP's r²SCAN+rVV10 gave the saddles' heights over their two ends within 0.008 eV of this program's on average (1.0% of their mean size), and 0.04 eV at worst."], "search": "The learned potential PET-MAD relaxed 56 starts, and then 32 changes to the lowest. The starts brought the free molecule down onto the layer or into a hole in it, or took its poses from the clean face, so a lower form may lie behind a barrier. Some were set aside, as it broke up (2 starts). Another learned potential relaxed the lowest again. DFT relaxed 3 of the proposed structures.", "reaction": "Al(CH3)3(g) → Al(CH3)3*", "its_energy_eV": {"covered": {"rev-vdW-DF2": -1.52, "r²SCAN+rVV10": -1.85, "optB88-vdW": -1.58, "RPBE": 0.25, "range": "2.10 eV, 162% of their mean size (0.33 eV without RPBE)", "signs": "differ, but only by RPBE's"}, "clean": {"rev-vdW-DF2": -2.23, "r²SCAN+rVV10": -2.65, "optB88-vdW": -2.16, "RPBE": -0.86}}, "rise_from_the_clean_face_eV": {"rev-vdW-DF2": 0.7, "r²SCAN+rVV10": 0.79, "optB88-vdW": 0.58, "RPBE": 1.11, "range": "0.53 eV, 67% of their mean size (0.21 eV without RPBE)", "signs": "agree"}, "in_rev-vdW-DF2": {"bonded": "Al to 3 Rh; C to 1 Rh (×2)", "bonded_on_the_clean_face": "Al to 3 Rh; C to 1 Rh (×2)", "bonds_to_the_slab_Å": {"Al1–Rh(s)": [2.45, 2.56, 2.56], "C2–Rh(s)": [2.17], "C6–Rh(s)": [2.18]}, "own_bonds_Å": {"Al1–C2": 2.23, "Al1–C6": 2.23, "Al1–H8": 2.01, "Al1–C10": 1.97}, "bader_charge_e": 0.85, "bader_charges_e": {"Al1": 2.19, "C2": -0.42, "C6": -0.44, "C10": -0.7}, "work_function_eV": {"the_layer_alone": 5.45, "with_it": 5.27}, "wavenumbers_cm-1": "82 104 122 140 153 165 181 208 247 264 284 308 413 417 615 619 637 667 683 734 743 1167 1202 1226 1343 1356 1390 1399 1418 1430 2787 2832 2930 2982 2991 3004 3035 3036 3053", "to_the_nearest_spectators_Å": ["H5–Cl(l) 2.68", "H7–Cl(l) 2.70", "H9–Cl(l) 2.80"], "structure_Å": "Al1 0.00 0.00 2.01; C2 0.31 2.19 2.28; H3 -0.69 2.38 2.70; H4 0.91 1.61 3.03; H5 0.87 3.13 2.25; C6 2.10 -0.67 2.31; H7 2.74 -1.56 2.33; H8 1.40 -0.92 3.14; H9 2.69 0.21 2.60; C10 -1.16 -0.36 3.55; H11 -1.54 -1.39 3.53; H12 -0.64 -0.20 4.51; H13 -2.03 0.33 3.52; Rh(s) 0.29 1.74 0.16; Rh(s) 1.67 -0.63 0.17; Rh(s) -1.09 -0.64 -0.09; Cl(l) 1.82 5.60 1.84; Cl(l) 3.85 -4.00 1.95; Cl(l) 3.76 2.72 1.98"}, "run_times": ["a search for a fragment's layers with the learned potential PET-MAD (80 atoms): 1,320 s on 16 vCPUs (AMD EPYC).", "anneals by molecular dynamics, and relaxations with a learned potential, and not DFT (70 atoms): 82 s on one shared H100.", "relaxations with a learned potential, and not DFT, 2 runs (70 to 83 atoms): 1 to 2 s each on one shared H100.", "rev-vdW-DF2 relaxation of a slab in our DFT code, 8 runs (70 to 83 atoms): 43 to 186 s each on 16 vCPUs (AMD EPYC, Intel Xeon).", "rev-vdW-DF2 single point on a slab in our DFT code, with a search for lower electronic states, 7 runs (70 to 83 atoms): 23 to 612 s each on 16 vCPUs (AMD EPYC, Intel Xeon).", "a search for a fragment's poses with the learned potential PET-MAD (77 atoms): 932 s on 16 vCPUs (AMD EPYC).", "a search for a fragment's poses among spectators with the learned potential PET-MAD (83 atoms): 1,848 s on 16 vCPUs (Intel Xeon).", "r²SCAN+rVV10 single point on a slab in our DFT code, with a search for lower electronic states, 4 runs (70 to 83 atoms): 138 to 275 s each on 16 vCPUs (AMD EPYC, Intel Xeon).", "optB88-vdW single point on a slab in our DFT code, with a search for lower electronic states, 4 runs (70 to 83 atoms): 36 to 78 s each on 16 vCPUs (AMD EPYC, Intel Xeon).", "RPBE single point on a slab in our DFT code, with a search for lower electronic states, 4 runs (70 to 83 atoms): 34 to 70 s each on 16 vCPUs (AMD EPYC, Intel Xeon).", "rev-vdW-DF2 force constants of an adsorbate by finite differences in our DFT code, 3 runs (83 atoms): 424 to 1,283 s each on 16 vCPUs (AMD EPYC, Intel Xeon).", "rev-vdW-DF2 relaxation with a molecule's height held in our DFT code, with the learned potential PET-MAD choosing the steps, 2 runs (83 atoms): 491 to 646 s each on 16 vCPUs (Intel Xeon)."]}